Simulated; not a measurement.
{"formula": "C4H6N6O3", "space_group": "C2/c", "property": "spin–orbit splittings at the band edges", "method": {"name": "r²SCAN with spin–orbit coupling", "program": "dft", "known_error": "In our tests on 11 semiconductors with no atom heavier than tellurium, r²SCAN's split-off energies were typically 5% under the measured ones (in Carrier and Wei, arXiv:cond-mat/0403409), while its gaps are usually too narrow, and its spin splittings have had only one test against measurement (Sakano et al., arXiv:1205.3005)."}, "notes": ["The bands, and so the gap, were made self-consistent with spin–orbit coupling, with no atom moved.", "The crystal has an inversion, which with time reversal keeps every level twofold, so no band's spins are split.", "Coordinates of k are in the reciprocal axes of the conventional cell.", "The remaining notes are on the crystal's structure and ground state.", "In a crystal of molecules, the gap in r²SCAN+rVV10 was typically 35 to 45% narrower than by G₀W₀ in our tests."], "values": {"r²SCAN_gap_without_the_coupling_eV": 2.47, "r²SCAN_gap_with_the_coupling_eV": 2.47, "valence_top_at": "Γ", "conduction_bottom_at": "near k = (0.06, 0, 0.28)", "valence_spin_splitting_meV": 0, "valence_spin_splitting_coefficient_α_eV_Å": 0, "conduction_spin_splitting_meV": 0, "conduction_spin_splitting_coefficient_α_eV_Å": 0}, "structure": {"cell": {"a": 12.711, "b": 8.896, "c": 6.804, "beta": 114.67}, "sites": [["C", "8f", 0.054, 0.126, 0.2401], ["C", "8f", 0.1203, 0.2455, 0.1958], ["H", "8f", 0.0698, 0.4596, 0.4623], ["H", "8f", 0.2266, 0.202, 0.8134], ["H", "8f", 0.2327, 0.3836, 0.7201], ["O", "4e", 0, 0.8992, 0.25], ["O", "8f", 0.1282, 0.4617, 0.0393], ["N", "8f", 0.0623, 0.3659, 0.1073], ["N", "8f", 0.0855, 0.0138, 0.7377], ["N", "8f", 0.2298, 0.2177, 0.2269]], "relaxed_in": "r²SCAN+rVV10", "starting_structure": "a measured one from the Crystallography Open Database"}, "ground_state": {"method": "r²SCAN+rVV10", "program": "dft", "energy_above_hull_meV_per_atom": 453, "magnetic_order": "none"}, "notes_on_the_results": {"notes": ["Without the coupling, neither edge is a threefold level that lies clear of the other bands, so no split-off energy is given.", "The remaining notes are on the crystal's structure and ground state.", "Its volume ends 6% smaller than in the measured structure from which it began. The calculation leaves out thermal and zero-point expansion."]}, "run_times": {"this_property": ["r²SCAN single point (38 atoms, 30 k-points): 9 s on 4 vCPUs (AMD EPYC).", "r²SCAN single point (38 atoms, 126 k-points): 9 s on 16 vCPUs (AMD EPYC).", "r²SCAN single point with band energies, 2 runs (38 atoms, 30 k-points): 5 s (bands at 17 k-points) and 11 s (bands at 77 k-points) on 16 vCPUs (AMD EPYC).", "r²SCAN+SOC single point with band energies (38 atoms, 30 k-points, with a search for the band edges over many further k-points): 16 s on 16 vCPUs (AMD EPYC).", "Together these used 12 vCPU-minutes."]}}